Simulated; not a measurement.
{"material": "amorphous MgO on In₂AsP", "family": "amorphous insulators on silicon, germanium and other cubic channels", "design": {"channel": "In2AsP", "host": "Mg", "guest": null, "share": 0.4, "nitrogen": 0}, "what": "one periodic stack of amorphous MgO and In₂AsP(001), with two interfaces", "formula": "In48Mg95As20O107P20", "method": "A stack is periodic, with two abrupt interfaces on In₂AsP(001), and has no native oxide, interlayer, hydrogen or fixed charge. Both of the channel's faces end in In. The insulator has just enough extra anions to take the electrons of the faces' cut bonds. The channel is an unstrained, ordered cell of eight atoms, and not a random alloy. The insulator was melted and quenched between the faces by the learned potential PET-MAD, with every mass set to 25 u, under restraints that keep the channel whole, its back bonds free of anions, the anions apart and the film unpolarised. Then r²SCAN relaxed it for up to about eight steps at one k-point, with the channel's inner planes held, and lined up the two sides by the potentials at their atoms. The insulator's edges are medians over 6 cells of the glass alone, which PET-MAD quenched and r²SCAN relaxed. They are from PBE0 with 1/ε∞ of exact exchange, in one snapshot of PET-MAD's zero-point and 300 K vibrations. The channel's edges are HSE06's at r²SCAN's lattice, with the valence edge raised as spin–orbit coupling raises r²SCAN's. The code is our DFT code, but for the channel's lattice and spin–orbit shift and the glass's ε∞, which are VASP's.", "check_against_measurements": {"summary": "This method failed its check, against internal photoemission from one group on 12 channels and photoemission from seven groups on silicon. Between channels, a change in the insulator's conduction edge over the channel's valence edge was 0.68 eV off (root mean square), where 0.5 was allowed and predicting no change gives 0.70. A change of insulator was 0.69 eV off for electrons, against 0.64, and 0.87 for holes, against 0.92. Without silica, both were about twice as far off as predicting no change. Against internal photoemission, the conduction edges of insulators other than silica lay 0.5 eV too low on silicon, on average, and 0.5 eV too high on germanium. Barriers for holes were 0.7 eV too high on average, and Al₂O₃'s and HfO₂'s on silicon 0.9 to 2.3 eV too high. Nine of the alloy channels weren't compared, SiGe among them. The channel's gap, which the barrier for electrons subtracts, is unchecked, as are the density, the permittivity and the bonds.", "properties": {}}, "caveats": ["The potential feels no long-range field, and it sets where the ions near the interface end up, and so the interface's dipole. Melting eight pairs again in r²SCAN moved their mean barriers by up to 0.7 eV, and the standard errors leave that out.", "A stack has a gap if r²SCAN gives it over 0.3 eV at its one k-point. The others are averaged in, and the mean is unsound if they are the majority.", "By our own rule, a cell is partly crystallised if its cations' strongest Bragg peak is over half a perfect crystal's. Glassy ones have 0.15 to 0.4 of it, and some lie between.", "The hybrid's gaps of these glasses can miss those of real films by about 2 eV either way. Silica's is 9.9 eV against a measured 8.9 (Afanas'ev and Stesmans, 2000)."], "this_stack": {"electron_barrier_ev": 2.49, "hole_barrier_ev": 2.427, "r2scan_gap_at_one_k_point_ev": 1.493}, "mean_of_all_stacks": {"electron_barrier_ev": 2.542, "hole_barrier_ev": 2.375, "percent_with_a_gap": 100.0}, "partly_crystallised": false, "strongest_bragg_peak_of_the_cations": 0.156, "mean_atom_of_the_channel_faces": {"bonds_to_insulator_anions": 2.312, "bonds_to_insulator_cations": 0.75, "bonds_along_the_face": 0.0, "share_with_under_four_bonds": 0.0}, "largest_force_left_ev_angstrom": 0.339, "quench_ps": 13.8, "structure_from_learned_potential": {"lattice_angstrom": [[12.012, 0.0, 0.0], [0.0, 12.012, 0.0], [0.0, 0.0, 34.072]], "sites_fractional": [["In", 0.9863, 0.0141, 0.4298], ["In", 0.2175, 0.2496, 0.4539], ["In", 0.0251, 0.5336, 0.4326], ["In", 0.2456, 0.7717, 0.4302], ["In", 0.4748, 0.9913, 0.4457], ["In", 0.762, 0.2738, 0.4536], ["In", 0.5394, 0.5326, 0.4377], ["In", 0.752, 0.8073, 0.4501], ["P", 0.13, 0.3768, 0.3995], ["As", 0.3628, 0.1386, 0.4037], ["P", 0.115, 0.8872, 0.39], ["As", 0.3816, 0.6307, 0.3971], ["P", 0.6313, 0.3744, 0.4009], ["As", 0.8623, 0.1577, 0.3956], ["P", 0.615, 0.8906, 0.3997], ["As", 0.8647, 0.6404, 0.3976], ["In", 0.0091, 0.2582, 0.3518], ["In", 0.2518, 0.0105, 0.3524], ["In", 0.0007, 0.7466, 0.3507], ["In", 0.2511, 0.502, 0.3528], ["In", 0.504, 0.2507, 0.3555], ["In", 0.7441, 0.0079, 0.3544], ["In", 0.5112, 0.7568, 0.3527], ["In", 0.7513, 0.5016, 0.3533], ["P", 0.125, 0.125, 0.3085], ["As", 0.375, 0.375, 0.3085], ["P", 0.125, 0.625, 0.3085], ["As", 0.375, 0.875, 0.3085], ["P", 0.625, 0.125, 0.3085], ["As", 0.875, 0.375, 0.3085], ["P", 0.625, 0.625, 0.3085], ["As", 0.875, 0.875, 0.3085], ["In", 0.004, 0.0, 0.2644], ["In", 0.246, 0.25, 0.2644], ["In", 0.004, 0.5, 0.2644], ["In", 0.246, 0.75, 0.2644], ["In", 0.504, 0.0, 0.2644], ["In", 0.746, 0.25, 0.2644], ["In", 0.504, 0.5, 0.2644], ["In", 0.746, 0.75, 0.2644], ["P", 0.125, 0.375, 0.2203], ["As", 0.375, 0.125, 0.2203], ["P", 0.125, 0.875, 0.2203], ["As", 0.375, 0.625, 0.2203], ["P", 0.625, 0.375, 0.2203], ["As", 0.875, 0.125, 0.2203], ["P", 0.625, 0.875, 0.2203], ["As", 0.875, 0.625, 0.2203], ["In", 0.004, 0.25, 0.1763], ["In", 0.246, 0.0, 0.1763], ["In", 0.004, 0.75, 0.1763], ["In", 0.246, 0.5, 0.1763], ["In", 0.504, 0.25, 0.1763], ["In", 0.746, 0.0, 0.1763], ["In", 0.504, 0.75, 0.1763], ["In", 0.746, 0.5, 0.1763], ["P", 0.125, 0.125, 0.1322], ["As", 0.375, 0.375, 0.1322], ["P", 0.125, 0.625, 0.1322], ["As", 0.375, 0.875, 0.1322], ["P", 0.625, 0.125, 0.1322], ["As", 0.875, 0.375, 0.1322], ["P", 0.625, 0.625, 0.1322], ["As", 0.875, 0.875, 0.1322], ["In", 0.01, 0.9923, 0.0888], ["In", 0.2574, 0.2427, 0.0878], ["In", 0.0049, 0.502, 0.0879], ["In", 0.2499, 0.7449, 0.0881], ["In", 0.4918, 0.0104, 0.0882], ["In", 0.7375, 0.2602, 0.0888], ["In", 0.5034, 0.4967, 0.0863], ["In", 0.7473, 0.7504, 0.0887], ["P", 0.1406, 0.3805, 0.0474], ["As", 0.3856, 0.1356, 0.0359], ["P", 0.1277, 0.864, 0.0422], ["As", 0.3731, 0.6202, 0.0412], ["P", 0.6272, 0.3776, 0.0377], ["As", 0.8766, 0.131, 0.0513], ["P", 0.6151, 0.8767, 0.0489], ["As", 0.8841, 0.6359, 0.0427], ["In", 0.0207, 0.2432, 0.012], ["In", 0.235, 0.0062, 0.0014], ["In", 0.0283, 0.7303, 0.9919], ["In", 0.2351, 0.503, 0.994], ["In", 0.5513, 0.2416, 0.9819], ["In", 0.7418, 0.0066, 0.0124], ["In", 0.5167, 0.7437, 0.0015], ["In", 0.7474, 0.5228, 0.999], ["Mg", 0.3932, 0.8513, 0.8424], ["O", 0.3922, 0.7893, 0.6869], ["Mg", 0.0143, 0.8999, 0.5571], ["O", 0.4764, 0.4345, 0.8099], ["O", 0.3892, 0.1764, 0.5982], ["Mg", 0.1924, 0.8002, 0.7449], ["O", 0.531, 0.6107, 0.7544], ["Mg", 0.3687, 0.4178, 0.6812], ["Mg", 0.817, 0.4922, 0.8146], ["Mg", 0.3793, 0.6438, 0.5611], ["O", 0.1352, 0.6615, 0.4579], ["O", 0.0208, 0.5217, 0.4974], ["Mg", 0.2276, 0.2906, 0.7622], ["Mg", 0.5466, 0.0267, 0.8477], ["O", 0.8373, 0.1888, 0.6041], ["O", 0.1793, 0.6586, 0.7156], ["Mg", 0.4446, 0.7408, 0.7741], ["O", 0.0745, 0.4213, 0.8872], ["Mg", 0.305, 0.6445, 0.6753], ["Mg", 0.1709, 0.8483, 0.9064], ["Mg", 0.9241, 0.803, 0.7404], ["Mg", 0.5651, 0.681, 0.9257], ["Mg", 0.008, 0.2141, 0.709], ["O", 0.3289, 0.4171, 0.739], ["Mg", 0.9387, 0.8102, 0.6322], ["O", 0.575, 0.8282, 0.7447], ["O", 0.7853, 0.2685, 0.891], ["Mg", 0.6094, 0.1819, 0.5327], ["Mg", 0.898, 0.6149, 0.586], ["O", 0.8526, 0.9475, 0.4581], ["O", 0.3024, 0.7765, 0.8855], ["Mg", 0.043, 0.0024, 0.7344], ["Mg", 0.2253, 0.9914, 0.5829], ["Mg", 0.4642, 0.0212, 0.6014], ["O", 0.5743, 0.3552, 0.9328], ["Mg", 0.775, 0.3476, 0.6013], ["Mg", 0.8159, 0.6477, 0.6897], ["O", 0.4331, 0.9785, 0.8078], ["Mg", 0.073, 0.1796, 0.9331], ["Mg", 0.5957, 0.0419, 0.6891], ["Mg", 0.2224, 0.014, 0.4856], ["Mg", 0.2214, 0.6942, 0.8348], ["O", 0.6505, 0.3338, 0.5667], ["O", 0.1939, 0.941, 0.713], ["Mg", 0.992, 0.1638, 0.6268], ["Mg", 0.457, 0.458, 0.9052], ["O", 0.369, 0.972, 0.554], ["O", 0.2281, 0.4989, 0.6614], ["Mg", 0.4844, 0.4516, 0.7533], ["Mg", 0.0666, 0.8918, 0.8212], ["Mg", 0.5254, 0.583, 0.8368], ["O", 0.7668, 0.4575, 0.7626], ["Mg", 0.0524, 0.6229, 0.6786], ["Mg", 0.7663, 0.0468, 0.773], ["Mg", 0.5877, 0.5177, 0.6523], ["O", 0.4704, 0.2709, 0.5291], ["O", 0.0296, 0.3153, 0.9583], ["Mg", 0.6663, 0.8048, 0.6295], ["Mg", 0.405, 0.411, 0.5172], ["Mg", 0.1534, 0.3687, 0.6798], ["Mg", 0.431, 0.2778, 0.8225], ["Mg", 0.037, 0.4352, 0.609], ["O", 0.1523, 0.9442, 0.531], ["Mg", 0.765, 0.9174, 0.8622], ["Mg", 0.9395, 0.4345, 0.7467], ["Mg", 0.8687, 0.1782, 0.5474], ["O", 0.6609, 0.6683, 0.6669], ["O", 0.0982, 0.587, 0.9671], ["O", 0.6979, 0.9363, 0.6638], ["O", 0.9444, 0.0826, 0.9205], ["Mg", 0.1641, 0.314, 0.5354], ["Mg", 0.2774, 0.4982, 0.6074], ["Mg", 0.1367, 0.7116, 0.5878], ["Mg", 0.3427, 0.9488, 0.6911], ["Mg", 0.7081, 0.0841, 0.6174], ["O", 0.6528, 0.6542, 0.4572], ["O", 0.787, 0.7721, 0.8954], ["O", 0.8368, 0.9055, 0.9768], ["Mg", 0.2328, 0.3554, 0.902], ["O", 0.7906, 0.4164, 0.4894], ["O", 0.4618, 0.7562, 0.5314], ["Mg", 0.7381, 0.8038, 0.9508], ["O", 0.7799, 0.7217, 0.7411], ["Mg", 0.789, 0.1363, 0.924], ["O", 0.9549, 0.4044, 0.8049], ["O", 0.0532, 0.8556, 0.7674], ["Mg", 0.3905, 0.1322, 0.5349], ["O", 0.5537, 0.1901, 0.8453], ["O", 0.7537, 0.1693, 0.5036], ["O", 0.4191, 0.7001, 0.9497], ["O", 0.385, 0.331, 0.8773], ["O", 0.1009, 0.102, 0.4634], ["Mg", 0.715, 0.1892, 0.8479], ["Mg", 0.1379, 0.969, 0.6575], ["Mg", 0.5481, 0.9133, 0.5424], ["Mg", 0.3117, 0.6287, 0.914], ["O", 0.4651, 0.142, 0.939], ["Mg", 0.5749, 0.0155, 0.9299], ["Mg", 0.7858, 0.9998, 0.5063], ["O", 0.4458, 0.97, 0.8886], ["Mg", 0.9762, 0.9744, 0.9612], ["O", 0.2291, 0.6786, 0.5359], ["Mg", 0.9987, 0.4655, 0.9393], ["Mg", 0.4839, 0.1794, 0.742], ["Mg", 0.3177, 0.8346, 0.5233], ["O", 0.867, 0.7204, 0.4855], ["Mg", 0.4018, 0.8522, 0.9262], ["Mg", 0.5516, 0.964, 0.7718], ["Mg", 0.0176, 0.6937, 0.5002], ["Mg", 0.1895, 0.5548, 0.4997], ["O", 0.1027, 0.3849, 0.7342], ["O", 0.8093, 0.7575, 0.6016], ["O", 0.9836, 0.7383, 0.5532], ["Mg", 0.202, 0.5222, 0.7476], ["O", 0.9265, 0.527, 0.6975], ["O", 0.1944, 0.5551, 0.8057], ["O", 0.9997, 0.2106, 0.8474], ["Mg", 0.727, 0.866, 0.7158], ["O", 0.7257, 0.4102, 0.6524], ["O", 0.2177, 0.3295, 0.8206], ["Mg", 0.6607, 0.4529, 0.5291], ["Mg", 0.7293, 0.2998, 0.7546], ["O", 0.5149, 0.7483, 0.8266], ["O", 0.322, 0.894, 0.4673], ["O", 0.0121, 0.3204, 0.6525], ["Mg", 0.2353, 0.2329, 0.6119], ["Mg", 0.3294, 0.0784, 0.9136], ["O", 0.6767, 0.1129, 0.9686], ["O", 0.0255, 0.0791, 0.6757], ["Mg", 0.322, 0.4634, 0.8268], ["O", 0.6126, 0.0564, 0.5715], ["O", 0.2975, 0.6794, 0.6126], ["Mg", 0.5084, 0.2439, 0.897], ["O", 0.3049, 0.4728, 0.939], ["Mg", 0.6195, 0.3024, 0.6738], ["Mg", 0.7255, 0.4138, 0.9113], ["O", 0.0923, 0.7729, 0.8604], ["Mg", 0.0969, 0.4419, 0.8293], ["O", 0.27, 0.9466, 0.944], ["Mg", 0.7467, 0.6239, 0.8734], ["O", 0.2399, 0.1711, 0.5127], ["O", 0.6911, 0.0448, 0.8873], ["O", 0.8326, 0.475, 0.9507], ["O", 0.6, 0.5601, 0.8912], ["O", 0.1246, 0.1241, 0.5917], ["Mg", 0.9293, 0.4089, 0.5233], ["O", 0.1636, 0.0266, 0.8339], ["O", 0.3558, 0.1878, 0.7788], ["O", 0.5242, 0.5096, 0.4984], ["O", 0.0338, 0.8305, 0.9395], ["O", 0.5161, 0.0493, 0.4993], ["Mg", 0.2903, 0.0414, 0.7945], ["O", 0.2995, 0.9587, 0.6342], ["O", 0.6769, 0.9421, 0.8132], ["O", 0.4363, 0.0785, 0.6985], ["O", 0.5737, 0.3168, 0.73], ["O", 0.079, 0.8734, 0.6113], ["O", 0.576, 0.853, 0.9447], ["O", 0.0882, 0.0904, 0.9838], ["O", 0.5996, 0.158, 0.6508], ["O", 0.5261, 0.8634, 0.6064], ["Mg", 0.3859, 0.8137, 0.6285], ["O", 0.0042, 0.2643, 0.5301], ["O", 0.4512, 0.5626, 0.6794], ["Mg", 0.5859, 0.6747, 0.5106], ["Mg", 0.4887, 0.327, 0.5865], ["O", 0.9235, 0.925, 0.8508], ["O", 0.8545, 0.9517, 0.7401], ["O", 0.7226, 0.6063, 0.5363], ["O", 0.7903, 0.1936, 0.7971], ["O", 0.8714, 0.291, 0.7233], ["O", 0.8261, 0.4842, 0.8703], ["Mg", 0.925, 0.3459, 0.8693], ["O", 0.0382, 0.6046, 0.6188], ["Mg", 0.6581, 0.7798, 0.7987], ["O", 0.66, 0.6638, 0.9741], ["Mg", 0.0722, 0.1079, 0.5291], ["O", 0.7168, 0.6326, 0.8171], ["Mg", 0.871, 0.3877, 0.6765], ["O", 0.9444, 0.7546, 0.6842], ["Mg", 0.1612, 0.1918, 0.8453], ["Mg", 0.6917, 0.5954, 0.7608], ["Mg", 0.9818, 0.0646, 0.8658], ["O", 0.9223, 0.0257, 0.5402], ["O", 0.0656, 0.1549, 0.7589], ["Mg", 0.9533, 0.2341, 0.7924], ["O", 0.4021, 0.4817, 0.5704], ["O", 0.8954, 0.4485, 0.579], ["O", 0.6921, 0.8592, 0.5146], ["Mg", 0.7882, 0.5816, 0.4809], ["O", 0.295, 0.7878, 0.793], ["O", 0.2775, 0.2707, 0.6665], ["Mg", 0.7999, 0.7576, 0.5404], ["O", 0.625, 0.0817, 0.7446], ["O", 0.2496, 0.4018, 0.4951], ["Mg", 0.5273, 0.6977, 0.702], ["O", 0.4904, 0.362, 0.645], ["O", 0.3734, 0.5659, 0.8671], ["O", 0.1786, 0.378, 0.5871], ["Mg", 0.4237, 0.1968, 0.6554], ["Mg", 0.9517, 0.797, 0.8878], ["O", 0.2072, 0.187, 0.902]]}, "structure_after_r2scan": {"lattice_angstrom": [[12.012, 0.0, 0.0], [0.0, 12.012, 0.0], [0.0, 0.0, 34.072]], "sites_fractional": [["In", 0.9893, 0.0019, 0.4282], ["In", 0.2139, 0.2324, 0.4541], ["In", 0.0183, 0.5206, 0.4328], ["In", 0.2443, 0.7591, 0.4347], ["In", 0.4698, 0.9837, 0.4433], ["In", 0.7677, 0.2582, 0.4538], ["In", 0.5372, 0.5175, 0.4354], ["In", 0.7554, 0.7911, 0.4507], ["P", 0.1294, 0.3689, 0.3996], ["As", 0.3609, 0.1349, 0.4027], ["P", 0.12, 0.8748, 0.3906], ["As", 0.3797, 0.6249, 0.3978], ["P", 0.6348, 0.3623, 0.4001], ["As", 0.8646, 0.1477, 0.3951], ["P", 0.6159, 0.8815, 0.4002], ["As", 0.8631, 0.6338, 0.3975], ["In", 0.0076, 0.2559, 0.3521], ["In", 0.2487, 0.006, 0.353], ["In", 0.9983, 0.7421, 0.3513], ["In", 0.2476, 0.4985, 0.3538], ["In", 0.5024, 0.2474, 0.3552], ["In", 0.7402, 0.0025, 0.355], ["In", 0.5079, 0.7531, 0.3533], ["In", 0.7477, 0.4975, 0.3537], ["P", 0.125, 0.125, 0.3085], ["As", 0.375, 0.375, 0.3085], ["P", 0.125, 0.625, 0.3085], ["As", 0.375, 0.875, 0.3085], ["P", 0.625, 0.125, 0.3085], ["As", 0.875, 0.375, 0.3085], ["P", 0.625, 0.625, 0.3085], ["As", 0.875, 0.875, 0.3085], ["In", 0.004, 0.0, 0.2644], ["In", 0.246, 0.25, 0.2644], ["In", 0.004, 0.5, 0.2644], ["In", 0.246, 0.75, 0.2644], ["In", 0.504, 0.0, 0.2644], ["In", 0.746, 0.25, 0.2644], ["In", 0.504, 0.5, 0.2644], ["In", 0.746, 0.75, 0.2644], ["P", 0.125, 0.375, 0.2203], ["As", 0.375, 0.125, 0.2203], ["P", 0.125, 0.875, 0.2203], ["As", 0.375, 0.625, 0.2203], ["P", 0.625, 0.375, 0.2203], ["As", 0.875, 0.125, 0.2203], ["P", 0.625, 0.875, 0.2203], ["As", 0.875, 0.625, 0.2203], ["In", 0.004, 0.25, 0.1763], ["In", 0.246, 0.0, 0.1763], ["In", 0.004, 0.75, 0.1763], ["In", 0.246, 0.5, 0.1763], ["In", 0.504, 0.25, 0.1763], ["In", 0.746, 0.0, 0.1763], ["In", 0.504, 0.75, 0.1763], ["In", 0.746, 0.5, 0.1763], ["P", 0.125, 0.125, 0.1322], ["As", 0.375, 0.375, 0.1322], ["P", 0.125, 0.625, 0.1322], ["As", 0.375, 0.875, 0.1322], ["P", 0.625, 0.125, 0.1322], ["As", 0.875, 0.375, 0.1322], ["P", 0.625, 0.625, 0.1322], ["As", 0.875, 0.875, 0.1322], ["In", 0.0081, 0.9943, 0.0874], ["In", 0.2558, 0.2431, 0.0868], ["In", 0.0054, 0.4996, 0.0875], ["In", 0.2496, 0.7448, 0.0876], ["In", 0.492, 0.0096, 0.0875], ["In", 0.7397, 0.2576, 0.0872], ["In", 0.5041, 0.4945, 0.0855], ["In", 0.7476, 0.7489, 0.0883], ["P", 0.1331, 0.3725, 0.0454], ["As", 0.3786, 0.1278, 0.0339], ["P", 0.1248, 0.8615, 0.0414], ["As", 0.3687, 0.6159, 0.0409], ["P", 0.62, 0.3685, 0.037], ["As", 0.8761, 0.1287, 0.0468], ["P", 0.6102, 0.8705, 0.0487], ["As", 0.8821, 0.6315, 0.0425], ["In", 0.0241, 0.2319, 0.0045], ["In", 0.2308, 0.996, 0.9964], ["In", 0.0237, 0.7259, 0.9917], ["In", 0.2304, 0.4975, 0.9941], ["In", 0.5347, 0.2205, 0.9808], ["In", 0.738, 0.9967, 0.0118], ["In", 0.5105, 0.7392, 0.9999], ["In", 0.7442, 0.5134, 0.0006], ["Mg", 0.3822, 0.8328, 0.8355], ["O", 0.3712, 0.7599, 0.6928], ["Mg", 0.0182, 0.8797, 0.5622], ["O", 0.467, 0.4223, 0.8074], ["O", 0.3655, 0.1372, 0.5989], ["Mg", 0.1764, 0.7792, 0.7456], ["O", 0.5305, 0.5989, 0.7494], ["Mg", 0.3658, 0.392, 0.6789], ["Mg", 0.8048, 0.4602, 0.8192], ["Mg", 0.3806, 0.6275, 0.5602], ["O", 0.125, 0.6487, 0.4561], ["O", 0.0241, 0.5013, 0.4964], ["Mg", 0.2285, 0.277, 0.7614], ["Mg", 0.5343, 0.008, 0.8385], ["O", 0.8349, 0.173, 0.6044], ["O", 0.1579, 0.6347, 0.7168], ["Mg", 0.4193, 0.7014, 0.7715], ["O", 0.0773, 0.416, 0.8866], ["Mg", 0.2933, 0.6148, 0.6784], ["Mg", 0.1657, 0.8342, 0.9055], ["Mg", 0.9078, 0.7798, 0.7501], ["Mg", 0.5624, 0.6613, 0.9267], ["Mg", 0.0009, 0.1946, 0.7136], ["O", 0.3167, 0.4076, 0.7365], ["Mg", 0.8921, 0.8257, 0.6381], ["O", 0.594, 0.8465, 0.7184], ["O", 0.7784, 0.257, 0.89], ["Mg", 0.6112, 0.1658, 0.532], ["Mg", 0.9074, 0.6076, 0.5886], ["O", 0.8601, 0.9292, 0.4569], ["O", 0.2921, 0.7565, 0.8823], ["Mg", 0.0273, 0.98, 0.7364], ["Mg", 0.2486, 0.9977, 0.5867], ["Mg", 0.4878, 0.0097, 0.6009], ["O", 0.5661, 0.3314, 0.9325], ["Mg", 0.7769, 0.3327, 0.6006], ["Mg", 0.7945, 0.6282, 0.6958], ["O", 0.4335, 0.952, 0.7966], ["Mg", 0.0582, 0.1608, 0.9222], ["Mg", 0.5653, 0.9622, 0.6765], ["Mg", 0.2167, 0.9976, 0.4886], ["Mg", 0.1961, 0.6876, 0.8328], ["O", 0.6519, 0.3163, 0.566], ["O", 0.1766, 0.9216, 0.7158], ["Mg", 0.9853, 0.1503, 0.6302], ["Mg", 0.4534, 0.4414, 0.9084], ["O", 0.3875, 0.9521, 0.5559], ["O", 0.2281, 0.473, 0.6593], ["Mg", 0.4736, 0.4348, 0.7504], ["Mg", 0.0603, 0.9, 0.8233], ["Mg", 0.528, 0.5645, 0.8383], ["O", 0.7479, 0.4145, 0.7691], ["Mg", 0.022, 0.6138, 0.6838], ["Mg", 0.7673, 0.0218, 0.7774], ["Mg", 0.5859, 0.4877, 0.6543], ["O", 0.4677, 0.2533, 0.5321], ["O", 0.0329, 0.3009, 0.9504], ["Mg", 0.6649, 0.7762, 0.6272], ["Mg", 0.4007, 0.3923, 0.5167], ["Mg", 0.1483, 0.352, 0.6825], ["Mg", 0.4148, 0.2648, 0.82], ["Mg", 0.0355, 0.4215, 0.6119], ["O", 0.1599, 0.9333, 0.5375], ["Mg", 0.7488, 0.897, 0.8599], ["Mg", 0.9221, 0.404, 0.7504], ["Mg", 0.8685, 0.1595, 0.5478], ["O", 0.6582, 0.6414, 0.664], ["O", 0.0922, 0.5799, 0.9675], ["O", 0.747, 0.912, 0.6508], ["O", 0.9188, 0.0732, 0.9214], ["Mg", 0.1599, 0.3007, 0.5344], ["Mg", 0.2737, 0.4846, 0.6059], ["Mg", 0.1197, 0.7061, 0.6019], ["Mg", 0.3242, 0.9223, 0.6942], ["Mg", 0.7177, 0.054, 0.6161], ["O", 0.6498, 0.6392, 0.4556], ["O", 0.7807, 0.7596, 0.895], ["O", 0.8315, 0.8904, 0.9776], ["Mg", 0.2226, 0.3363, 0.9052], ["O", 0.7905, 0.4003, 0.4895], ["O", 0.4769, 0.7457, 0.5373], ["Mg", 0.7321, 0.7915, 0.9508], ["O", 0.7625, 0.6976, 0.7493], ["Mg", 0.7703, 0.1322, 0.9268], ["O", 0.9477, 0.379, 0.8085], ["O", 0.0427, 0.8308, 0.7725], ["Mg", 0.3881, 0.1153, 0.5351], ["O", 0.5357, 0.1732, 0.8436], ["O", 0.7562, 0.1515, 0.5029], ["O", 0.4149, 0.6858, 0.9485], ["O", 0.3745, 0.3243, 0.8765], ["O", 0.1058, 0.0866, 0.4615], ["Mg", 0.6944, 0.1804, 0.8493], ["Mg", 0.1202, 0.9521, 0.6587], ["Mg", 0.55, 0.9099, 0.533], ["Mg", 0.3078, 0.6134, 0.9128], ["O", 0.455, 0.1195, 0.9354], ["Mg", 0.5671, 0.9987, 0.9248], ["Mg", 0.7948, 0.9829, 0.5054], ["O", 0.4424, 0.9479, 0.8817], ["Mg", 0.9663, 0.9667, 0.9602], ["O", 0.2627, 0.6606, 0.5225], ["Mg", 0.9964, 0.4581, 0.9384], ["Mg", 0.4842, 0.1563, 0.7399], ["Mg", 0.3257, 0.8188, 0.5254], ["O", 0.8648, 0.7004, 0.4895], ["Mg", 0.3991, 0.8323, 0.9207], ["Mg", 0.5571, 0.9454, 0.761], ["Mg", 0.0175, 0.6733, 0.5023], ["Mg", 0.1946, 0.5382, 0.4945], ["O", 0.0902, 0.3606, 0.7366], ["O", 0.8042, 0.7382, 0.5971], ["O", 0.0109, 0.7126, 0.5564], ["Mg", 0.1873, 0.5031, 0.7504], ["O", 0.9033, 0.5087, 0.7043], ["O", 0.1902, 0.5377, 0.8087], ["O", 0.0068, 0.1926, 0.8553], ["Mg", 0.7562, 0.8608, 0.7065], ["O", 0.7177, 0.3771, 0.6523], ["O", 0.2161, 0.3073, 0.8194], ["Mg", 0.6556, 0.433, 0.5276], ["Mg", 0.7095, 0.2602, 0.751], ["O", 0.5041, 0.7248, 0.8197], ["O", 0.3238, 0.8845, 0.4692], ["O", 0.0059, 0.3076, 0.6542], ["Mg", 0.2242, 0.2222, 0.6134], ["Mg", 0.3238, 0.0541, 0.9083], ["O", 0.6622, 0.0965, 0.9682], ["O", 0.0133, 0.0643, 0.6787], ["Mg", 0.3203, 0.4505, 0.8328], ["O", 0.6241, 0.0311, 0.5677], ["O", 0.2868, 0.6646, 0.6102], ["Mg", 0.4899, 0.2279, 0.8955], ["O", 0.2986, 0.4582, 0.9402], ["Mg", 0.6106, 0.2589, 0.6686], ["Mg", 0.7197, 0.4029, 0.913], ["O", 0.0793, 0.7729, 0.8603], ["Mg", 0.0957, 0.4191, 0.8294], ["O", 0.2702, 0.9265, 0.941], ["Mg", 0.7477, 0.6081, 0.875], ["O", 0.2357, 0.1539, 0.5153], ["O", 0.6891, 0.0346, 0.8844], ["O", 0.8295, 0.4564, 0.9537], ["O", 0.6069, 0.5382, 0.8951], ["O", 0.1168, 0.1085, 0.5958], ["Mg", 0.9293, 0.3943, 0.5244], ["O", 0.1911, 0.0048, 0.8303], ["O", 0.3542, 0.1744, 0.7748], ["O", 0.5188, 0.4879, 0.4955], ["O", 0.0286, 0.8239, 0.9393], ["O", 0.5116, 0.0429, 0.4968], ["Mg", 0.2929, 0.0248, 0.786], ["O", 0.2752, 0.9276, 0.6379], ["O", 0.6674, 0.9105, 0.8093], ["O", 0.431, 0.0434, 0.7008], ["O", 0.5591, 0.2984, 0.7238], ["O", 0.0445, 0.8529, 0.6196], ["O", 0.5713, 0.8389, 0.9421], ["O", 0.0845, 0.0782, 0.9781], ["O", 0.5819, 0.1063, 0.6461], ["O", 0.5212, 0.8635, 0.6293], ["Mg", 0.3719, 0.7962, 0.6323], ["O", 0.0019, 0.2469, 0.5303], ["O", 0.4467, 0.5407, 0.6763], ["Mg", 0.5744, 0.6505, 0.5081], ["Mg", 0.4898, 0.3182, 0.5857], ["O", 0.9078, 0.9246, 0.85], ["O", 0.8574, 0.9351, 0.7422], ["O", 0.7072, 0.5872, 0.5338], ["O", 0.8073, 0.1485, 0.8106], ["O", 0.8583, 0.2656, 0.7243], ["O", 0.8318, 0.4723, 0.8742], ["Mg", 0.9276, 0.3346, 0.8726], ["O", 0.0303, 0.5847, 0.6267], ["Mg", 0.6536, 0.7481, 0.7954], ["O", 0.6553, 0.6539, 0.9753], ["Mg", 0.075, 0.0905, 0.5369], ["O", 0.6999, 0.5989, 0.8202], ["Mg", 0.8621, 0.3673, 0.6785], ["O", 0.9063, 0.7466, 0.6892], ["Mg", 0.1641, 0.1619, 0.8446], ["Mg", 0.6816, 0.558, 0.764], ["Mg", 0.897, 0.0794, 0.8635], ["O", 0.9251, 0.006, 0.5418], ["O", 0.0533, 0.1284, 0.7632], ["Mg", 0.9567, 0.2106, 0.7988], ["O", 0.4024, 0.4654, 0.5702], ["O", 0.8962, 0.4382, 0.5796], ["O", 0.6923, 0.849, 0.5096], ["Mg", 0.7821, 0.565, 0.4813], ["O", 0.2815, 0.7625, 0.791], ["O", 0.2677, 0.246, 0.6687], ["Mg", 0.7796, 0.7365, 0.5395], ["O", 0.6333, 0.0887, 0.7514], ["O", 0.2486, 0.3814, 0.4933], ["Mg", 0.5251, 0.6858, 0.6976], ["O", 0.4825, 0.327, 0.643], ["O", 0.3887, 0.5504, 0.8707], ["O", 0.1738, 0.3642, 0.5862], ["Mg", 0.4051, 0.1598, 0.6562], ["Mg", 0.9426, 0.801, 0.8879], ["O", 0.2085, 0.1675, 0.901]]}, "definitions": "The barrier for holes is the channel's valence edge less the insulator's, and that for electrons is the insulator's conduction edge less the channel's. By our own rule, the glass's valence edge passes over one filled level for every 20 anions, which in oxides usually puts it 0.2 to 0.7 eV under the highest, and with nitrogen can put it further. Its conduction edge passes over up to as many empty levels that are spread over fewer than ten atoms.", "run_times": ["r²SCAN and HSE06 on the channel's crystal in our DFT code (8 atoms): 118 s on 16 vCPUs (AMD EPYC).", "melt, quench and vibrations of the glass with PET-MAD, 6 runs (132 atoms): 2,167 to 2,276 s each on 4 vCPUs (AMD EPYC).", "r²SCAN relaxation of the glass in our DFT code, 6 runs (132 atoms): 111 to 925 s each on 16 vCPUs (AMD EPYC, Intel Xeon).", "levels of the glass in our DFT code, once with HSE06 and twice with dielectric-dependent PBE0, 6 runs (132 atoms): 323 to 548 s each on 16 vCPUs (AMD EPYC).", "melt and quench of the insulator on the channel with PET-MAD, 10 runs (290 atoms): 1,223 to 3,472 s each on 16 vCPUs (AMD EPYC).", "r²SCAN relaxation of the stack in our DFT code, 10 runs (290 atoms): 247 to 987 s each on 16 vCPUs (AMD EPYC, Intel Xeon)."]}